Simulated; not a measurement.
{"formula": "TaPt3Zn2", "space_group": "P4/mmm", "property": "orbital make-up of the electronic states", "method": {"name": "r²SCAN, with Löwdin's projections of the states", "program": "our DFT code", "known_error": "In our tests on 61 crystals, our DFT code and VASP agreed within 0.05 eV on a centre and 1 point on a share nine times in ten, but another choice of orbitals often changes a share by 10 to 60% of itself, and typically moves a centre by 0.1 eV, or by 0.3 for an early metal's d and 0.7 for a metal's p."}, "notes": ["Our DFT code projects the states on free atoms' orbitals, made orthogonal by Löwdin's method, and our own script averages over energy, so counts and shares are approximate.", "A shell's centre is the mean energy of the middle 80% of its filled states, over all its element's atoms, and its marks are the means around their 10% and 90% points. Its count includes its share of the bonds, so a formally empty shell has one too.", "In our tests against measurement (in arXiv:1505.05245 and arXiv:2007.11150), r²SCAN put the d states of Zn and Cd 1.6 to 3.2 eV too high.", "Energies are from the Fermi level, and states are counted down to −12 eV, or −17 for Ta 5d and Zn 3d. A shell may have gaps between its marks, so its centre is a mean and needn't be a level. Weight in a distant band can pull a mark far out, and the centre too.", "Densities of states are of both spins, and are converged to about 5%, except beside narrow peaks and in dips. Those at the Fermi level are averaged over about 0.1 eV, so beside a steep edge they take in its tail.", "The rest of the states lies in shells that aren't named, such as most elements' outer s, or in no orbital, as between the atoms. Most metals' empty p shells aren't projected on, so their neighbours' counts and shares take in part of that weight.", "These states are calculated without spin–orbit coupling, which would split Pt 5d and Ta 5d."], "structure": {"cell": {"a": 2.847, "c": 10.985}, "sites": [["Ta", "1a", 0, 0, 0], ["Pt", "1d", 0.5, 0.5, 0.5], ["Pt", "2h", 0.5, 0.5, 0.1779], ["Zn", "2g", 0, 0, 0.3426]], "relaxed_in": "r²SCAN", "starting_structure": "a calculated one from the Alexandria database"}, "values": {"filled_shells": {"Ta 5d": {"electrons_per_atom": 4.0, "centre_eV": -3.0, "lower_mark_eV": -6.0, "upper_mark_eV": -0.5}, "Pt 5d": {"electrons_per_atom": 9.1, "centre_eV": -3.92, "lower_mark_eV": -6.4, "upper_mark_eV": -1.9}, "Zn 3d": {"electrons_per_atom": 10.0, "centre_eV": -7.58, "lower_mark_eV": -8.1, "upper_mark_eV": -6.4}}, "states_at_the_fermi_level_per_eV_per_atom": 0.34, "mean_states_per_eV_per_atom_in_ranges_from_the_fermi_level": {"−1.5 to 0 eV": 0.43, "−0.3 to 0 eV": 0.33, "0 to 0.3 eV": 0.35, "0 to 1.5 eV": 0.42}, "shares_at_the_fermi_level_percent": {"Ta 5d": 40, "Pt 5d": 31, "Zn 3d": 1, "the rest": 29}, "states_at_the_fermi_level_per_eV_per_atom_of_its_element": {"Ta 5d": 0.8, "Pt 5d": 0.21, "Zn 3d": 0.008}}, "ground_state": {"method": "r²SCAN", "program": "our DFT code", "energy_above_hull_meV_per_atom": 11, "magnetic_order": "none"}, "notes_on_the_results": {"notes": ["Within 1.5 eV of the Fermi level the density of states, per eV and atom and averaged over about 0.1 eV, is highest (0.52) at +1.10 eV. Within 1.5 eV of the Fermi level it is lowest (0.32) at −0.15 eV."]}, "run_times": {"this_property": ["Our DFT code, r²SCAN single point with density of states (6 atoms, 576 k-points, 3,174-point k-mesh for the density of states): 35 s on 4 vCPUs (AMD EPYC)."]}}